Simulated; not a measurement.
{"formula": "Tl3Nd2YTe6", "space_group": "C2/m", "property": "effective masses", "method": {"name": "r²SCAN+rVV10 without spin–orbit coupling or phonons, as the bare bands' conductivity masses, averaged over each edge's carriers at 300 K", "program": "Our DFT code and BoltzTraP2 26.3.1", "known_error": "We have no test with 4f electrons in the core, and in our tests against HSE06 with spin–orbit coupling, r²SCAN's mean masses were 8% off for the electrons of 12 semiconductors and 13% off for the holes of nine, which were mostly too light."}, "notes": ["A carrier's mass is the harmonic mean over directions.", "The distance to the next band is the least at one k-point, among the states within 0.1 eV of the edge.", "Spin–orbit coupling on its heavy atoms can change the masses markedly.", "Real 4f levels, which are left out, can lie within the gap, and then take the place of a band edge.", "Coordinates of k are in the reciprocal axes of the conventional cell.", "The remaining notes are on the crystal's structure and ground state.", "Nd is calculated as trivalent, with its 4f electrons held in the core, so their moment and levels are left out. Its PAW file is pslibrary's, regenerated with an added f projector that was set by agreement with VASP.", "Without spin–orbit coupling, a narrow gap in r²SCAN+rVV10 of a compound of Sb, Te, Hg or Tl can be too wide as well as too narrow.", "With spin–orbit coupling a gap in r²SCAN+rVV10 is usually too narrow, so it needn't be nearer the real one than the gap without.", "The ground state's values with spin–orbit coupling are our DFT code's without it, plus the changes that VASP finds in r²SCAN, since our DFT code can't add it with our PAW files that hold 4f electrons in the core."], "caution": "The crystal's structure or ground state is in some doubt; see the notes after the results.", "values": {"electron_mass_mₑ": 0.61, "electron_masses_by_direction_mₑ": {"along a": 0.41, "along b": 0.45, "normal to the ab plane": 3.9}, "electron_density_of_states_mass_mₑ": 2.3, "effective_density_of_conduction_states_at_300_K_per_cm3": 8.6e+19, "conduction_bottom_at": "zone-boundary point k = (0.5, 0.5, −0.5)", "distance_to_the_next_conduction_band_eV": 0.13, "hole_mass_mₑ": 0.22, "hole_masses_by_direction_mₑ": {"normal to the ab plane": 0.18, "along b": 0.25, "along a": 0.25}, "hole_density_of_states_mass_mₑ": 0.22, "effective_density_of_valence_states_at_300_K_per_cm3": 2.5e+18, "valence_top_at": "zone-boundary point k = (0, 0, 0.5)", "distance_to_the_next_valence_band_eV": 0.9}, "structure": {"cell": {"a": 7.78, "b": 13.473, "c": 8.485, "beta": 107.79}, "sites": [["Tl", "2a", 0, 0, 0], ["Tl", "4g", 0, 0.3309, 0], ["Nd", "4h", 0, 0.1663, 0.5], ["Y", "2d", 0, 0.5, 0.5], ["Te", "4i", 0.2481, 0, 0.7225], ["Te", "8j", 0.2363, 0.3369, 0.7201]], "relaxed_in": "r²SCAN+rVV10", "starting_structure": "a calculated one from the Alexandria database"}, "ground_state": {"method": "r²SCAN+rVV10", "program": "our DFT code", "energy_above_hull_meV_per_atom": 2, "magnetic_order_without_4f_moments": "none"}, "notes_on_the_results": {"notes": ["The remaining notes are on the crystal's structure and ground state.", "The ground state's band edges weren't searched for again with spin–orbit coupling, so its gap with that may be too wide."]}, "run_times": {"this_property": ["Our DFT code, r²SCAN+rVV10 single point with band energies, 6 runs (12 atoms, 63 k-points): from 20 s (bands at 46 k-points) to 83 s (bands at 320 k-points) on 16 vCPUs (Intel Xeon), summing to 4.7 min.", "BoltzTraP2, band interpolation and Boltzmann transport (12 atoms, 4 bands, 734 irreducible k-points): 30 s on 4 vCPUs (AMD EPYC).", "Together these used 77 vCPU-minutes."]}}